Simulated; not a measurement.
{"formula": "Y2VGa6", "space_group": "P-3m1", "property": "relaxed structure and formation energy", "method": {"name": "r²SCAN", "program": "dft", "known_error": "On magnetic metals in our tests, it missed measured formation enthalpies by 0.08 eV per atom and volumes by 2% on average. Its competing phases and elements may have used any of our builds. Put on one zero, their energies agreed within 0.13 meV per atom in nine of ten, but about one magnetic run in fifty ended in another state."}, "notes": ["A learned potential took the relaxation's first steps, and DFT finished it. No distortion of lower symmetry was looked for, except any that an order of spins or orbitals brings, so the crystal may be unstable against one.", "The hull is built from a list of measured and predicted phases of these elements, in the same method. Most of those were relaxed by a learned potential and then loosely by DFT, which in a few left the potential's cell as it was.", "In our tests the cohesive energies of 22 transition metals missed by 0.4 eV per atom on average, and a compound carries its elements' errors in proportion.", "The states at the Fermi level are averaged over about 0.1 eV.", "The formation energy is relative to hcp Y (ferromagnetic in r²SCAN, unlike the real metal; the moments lower that metal by about 40 meV per Y atom), bcc V and α-Ga.", "Our list of phases has no other structure of this formula, so none was compared.", "r²SCAN can give a metal moments that are too large, or that the real one lacks, and can choose the wrong order."], "caution": "Some of these results are doubtful; see the notes after them.", "values": {"formation_energy_eV_per_atom": -0.518, "energy_above_hull_meV_per_atom": 99, "cohesive_energy_eV_per_atom": 3.85, "band_gap_eV": 0.0, "states_at_fermi_level_per_eV_per_atom": 0.35, "unenhanced_sommerfeld_coefficient_mJ_per_K2_per_mol_of_atoms": 0.82, "density_g_per_cm3": 6.41, "volume_Å3_per_atom": 18.64, "magnetic_order": "antiferromagnetic", "kind_of_order_is_decided_in_this_method": true, "net_moment_μB_per_formula_unit": 0.0, "dimensions_of_bonding": 3, "is_polar": false, "nearest_neighbours_Å": {"V–Ga": 2.61, "Y–Ga": 3.09}, "neighbours": {"Y": "12 Ga (6 at 3.09, 3 at 3.14 and 3 at 3.30 Å) and 3 V at 3.49 Å", "V": "6 Ga at 2.61 Å and 6 Y at 3.49 Å [distorted icosahedron]", "Ga": "1 V at 2.61 Å, 6 Ga (2 at 2.66, 2 at 2.69 and 2 at 3.17 Å) and 4 Y (2 at 3.09, 1 at 3.14 and 1 at 3.30 Å)"}, "shortest_distances_of_other_pairs_Å": {"Y–Y": 3.81}, "lowest_mixture_of_other_formulas": [{"formula": "YGa2", "space_group": "P6/mmm", "share_of_atoms": 0.667, "formation_energy_eV_per_atom": -0.773, "structure_is_from": "the Materials Project"}, {"formula": "V2Ga5", "space_group": "P4/mbm", "share_of_atoms": 0.259, "formation_energy_eV_per_atom": -0.305, "structure_is_from": "the Materials Project"}, {"formula": "VGa", "space_group": "P4/mmm", "share_of_atoms": 0.074, "formation_energy_eV_per_atom": -0.301, "structure_is_by_analogy": true}], "energy_above_that_mixture_meV_per_atom": 99}, "structure": {"cell": {"a": 5.86, "c": 5.641}, "sites": [["Y", "2d", "1/3", "2/3", 0.1552], ["V", "1a", 0, 0, 0], ["Ga", "6i", 0.1803, 0.8197, 0.6712]], "relaxed_in": "r²SCAN", "before_relaxation": {"source": "a calculated one from the Alexandria database", "space_group": "P-3m1", "cell": {"a": 5.892, "c": 5.638}, "sites": [["Y", "2d", "1/3", "2/3", 0.1692], ["V", "1a", 0, 0, 0], ["Ga", "6i", 0.1768, 0.8232, 0.6825]]}}, "notes_on_the_results": {"notes": ["A non-collinear magnetic order, of which none was calculated, is likely to be lower.", "In its magnetic order, a distortion strains the crystal by up to 0.3% and shifts atoms by up to 0.01 Å, which is averaged out in the structure that is given."]}, "run_times": {"relaxation_and_ground_state": ["The learned potential PET-OMat, first guess at the structure, which DFT may not use (9 atoms): 10 s on 4 vCPUs (AMD EPYC).", "r²SCAN single point, 4 runs (9 atoms): from 9 s (4×4×4 k-mesh, spin-polarised) to 18 s (384 k-points, spin-polarised, light settings) on 4 vCPUs (AMD EPYC), summing to 50 s.", "r²SCAN single point, 6 runs (spin-polarised): from 12 s (18 atoms, 192 k-points, light settings) to 47 s (18 atoms, 288 k-points) on 16 vCPUs (AMD EPYC), summing to 1.9 min.", "r²SCAN relaxation, 2 runs (spin-polarised, 6 steps): 16 s (9 atoms, 336 k-points) and 25 s (18 atoms, 144 k-points) on 16 vCPUs.", "r²SCAN single point with band energies (18 atoms, 288 k-points, bands at 206 k-points, spin-polarised): 79 s on 16 vCPUs (AMD EPYC).", "Together these used 67 vCPU-minutes."]}}